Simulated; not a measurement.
{"formula": "KFe2Mo2O10H3", "space_group": "C2/m", "property": "phonon spectrum", "method": {"name": "harmonic phonons by finite displacements in r²SCAN+U", "program": "Our DFT code for the forces and phonopy 4.13 for the interpolation, with our own scripts for the force constants and sums", "known_error": "In our tests of r²SCAN, 11 of 136 crystals with a measured structure had an imaginary mode, and in 7 crystals whose lowest mode was at 20i to 73i cm⁻¹, VASP's lay within 9 cm⁻¹ of it."}, "notes": ["The force constants are from frozen waves at 6 distinct wavevectors, on a superlattice that is at least 11 Å across.", "The LO–TO splitting is from Born charges and ε∞ found by perturbation theory in our DFT code with PBEsol+U, on the crystal as relaxed in PBEsol+U, with a U of 3.5 eV on Fe and 4.38 eV on Mo, so the longitudinal modes and the highest frequency are less sure than the rest.", "The optical frequencies at Γ are without the shift of the longitudinal modes.", "The zone's boundary is listed only where a wave doubles the cell.", "The dispersion's lines are in the reciprocal axes of the conventional cell, and run from Γ up to the wave that doubles the primitive cell. A point with * is interpolated, which is least sure for the lowest branches, and can make a real mode imaginary. At ζ = 0 the longitudinal modes have their shift for that direction.", "A negative frequency is an imaginary one.", "Wavevectors q are in the reciprocal axes of the conventional cell.", "The remaining notes are on the crystal's structure and ground state.", "In our tests on oxides, the gap in r²SCAN with a U missed measured ones by 0.5 eV on average, and was about as often too wide as too narrow.", "r²SCAN+U can choose the wrong magnetic order, or give one to a crystal that really has none."], "caution": "Some of these results are doubtful; see the notes after them.", "structure": {"cell": {"a": 9.557, "b": 6.645, "c": 7.829, "beta": 116.21}, "sites": [["K", "2a", 0, 0, 0], ["Fe", "4f", 0.25, 0.25, 0.5], ["Mo", "4i", 0.4203, 0, 0.2182], ["O", "4i", 0.1423, 0, 0.5751], ["O", "4i", 0.2825, 0, 0.9817], ["O", "4i", 0.3189, 0, 0.366], ["O", "8j", 0.0395, 0.2832, 0.2634], ["H", "2c", 0, 0, 0.5], ["H", "4i", 0.177, 0, 0.7124]], "relaxed_in": "r²SCAN+U (U = 2.5 eV on Fe and 2.7 eV on Mo)", "starting_structure": "a calculated one from the Materials Cloud three-dimensional crystals database, as copied in the data set Massive Atomic Diversity"}, "values": {"has_imaginary_modes": true, "most_imaginary_frequency_cm-1": -765, "most_imaginary_at": "q = (1, 0, 0)", "highest_frequency_cm-1": 3595, "optical_frequencies_at_gamma_cm-1": [-656, -95, 77, 96, 101, 112, 118, 121, 133, 148, 162, 175, 176, 178, 180, 192, 194, 234, 234, 238, 257, 298, 311, 314, 322, 325, 329, 349, 353, 392, 403, 412, 420, 504, 623, 757, 768, 788, 812, 821, 853, 859, 863, 872, 924, 933, 989, 1307, 1699, 3559, 3561], "highest_longitudinal_frequency_at_gamma_cm-1": 3595, "frequencies_at_zone_boundary_cm-1": {"q = (1, 0, 0)": [-765, -104, 75, 80, 80, 82, 101, 106, 118, 138, 141, 143, 153, 155, 157, 176, 186, 192, 204, 209, 213, 226, 240, 252, 286, 316, 322, 326, 329, 329, 351, 376, 380, 399, 411, 428, 434, 627, 783, 784, 800, 804, 819, 864, 866, 886, 915, 931, 952, 1012, 1303, 1697, 3563, 3567], "q = (1, 0, 1/2)": [-725, -101, 76, 76, 94, 100, 101, 104, 110, 114, 138, 147, 148, 165, 165, 173, 173, 190, 207, 218, 219, 219, 252, 252, 281, 317, 317, 322, 327, 330, 344, 378, 394, 403, 409, 416, 447, 630, 779, 781, 800, 804, 845, 864, 869, 886, 902, 928, 938, 1008, 1303, 1698, 3557, 3567], "q = (1/2, 1/2, 1/2)": [-705, 57, 67, 72, 87, 98, 106, 113, 123, 126, 141, 147, 157, 159, 164, 175, 186, 186, 203, 204, 218, 229, 251, 267, 275, 287, 316, 324, 326, 337, 341, 377, 390, 399, 412, 419, 476, 626, 756, 784, 791, 836, 846, 862, 874, 875, 885, 924, 947, 997, 1308, 1697, 3563, 3566], "q = (0, 0, 1/2)": [-640, -89, 48, 53, 76, 81, 89, 104, 107, 121, 125, 131, 152, 153, 162, 181, 183, 185, 192, 194, 227, 227, 239, 248, 300, 307, 313, 325, 333, 343, 345, 354, 389, 406, 407, 440, 516, 626, 756, 779, 808, 812, 820, 854, 860, 887, 888, 929, 965, 986, 1307, 1699, 3566, 3580], "q = (1/2, 1/2, 0)": [-614, 54, 67, 71, 84, 89, 102, 116, 125, 126, 144, 147, 154, 158, 173, 174, 181, 187, 196, 208, 223, 232, 244, 265, 266, 292, 316, 317, 331, 334, 346, 373, 386, 407, 414, 414, 529, 625, 757, 784, 807, 827, 831, 859, 869, 878, 896, 930, 930, 997, 1309, 1697, 3559, 3566]}, "dispersion_cm-1": {"(ζ, 0, 0)": {"ζ = 0": [-387, -95, 0, 0, 0, 77, 96, 101, 112, 121, 126, 133, 150, 161, 175, 176, 178, 180, 192, 197, 234, 236, 257, 274, 300, 311, 314, 322, 329, 335, 349, 353, 392, 403, 412, 429, 585, 623, 757, 773, 812, 821, 850, 853, 859, 863, 923, 924, 954, 989, 1307, 1700, 3559, 3568], "ζ = 1/2*": [-560, -102, 38, 62, 84, 88, 94, 103, 115, 116, 138, 138, 149, 159, 161, 175, 180, 190, 197, 202, 224, 225, 251, 256, 290, 312, 319, 328, 330, 340, 346, 359, 393, 406, 408, 424, 509, 629, 766, 789, 804, 812, 825, 858, 865, 875, 915, 930, 956, 999, 1305, 1698, 3557, 3569], "ζ = 1": [-765, -104, 75, 80, 80, 82, 101, 106, 118, 138, 141, 143, 153, 155, 157, 176, 186, 192, 204, 209, 213, 226, 240, 252, 286, 316, 322, 326, 329, 329, 351, 376, 380, 399, 411, 428, 434, 627, 783, 784, 800, 804, 819, 864, 866, 886, 915, 931, 952, 1012, 1303, 1697, 3563, 3567]}, "(0, ζ, 0)": {"ζ = 0": [-656, -95, 0, 0, 0, 81, 96, 101, 113, 118, 121, 134, 148, 167, 175, 176, 178, 180, 194, 202, 234, 238, 241, 257, 298, 311, 322, 325, 329, 330, 353, 365, 392, 403, 412, 420, 504, 623, 757, 768, 788, 812, 845, 859, 863, 872, 903, 924, 933, 989, 1312, 1699, 3559, 3561], "ζ = 1/2*": [-689, 44, 68, 68, 84, 91, 109, 111, 122, 129, 131, 142, 148, 164, 167, 177, 182, 184, 200, 208, 223, 230, 239, 279, 284, 297, 317, 320, 323, 333, 343, 373, 389, 406, 412, 415, 481, 626, 764, 776, 787, 834, 840, 853, 873, 890, 896, 928, 934, 999, 1310, 1697, 3561, 3565], "ζ = 1": [-765, -104, 75, 80, 80, 82, 101, 106, 118, 138, 141, 143, 153, 155, 157, 176, 186, 192, 204, 209, 213, 226, 240, 252, 286, 316, 322, 326, 329, 329, 351, 376, 380, 399, 411, 428, 434, 627, 783, 784, 800, 804, 819, 864, 866, 886, 915, 931, 952, 1012, 1303, 1697, 3563, 3567]}, "(0, 0, ζ)": {"ζ = 0": [-615, -95, 0, 0, 0, 77, 96, 101, 112, 121, 127, 133, 149, 161, 176, 178, 180, 183, 192, 197, 234, 234, 238, 257, 304, 311, 314, 322, 327, 329, 349, 353, 392, 403, 412, 433, 529, 623, 757, 776, 812, 819, 821, 853, 859, 863, 890, 924, 964, 989, 1307, 1699, 3559, 3595], "ζ = 1/4*": [-628, -92, 31, 34, 48, 91, 94, 100, 110, 110, 126, 137, 153, 157, 168, 179, 183, 185, 192, 194, 230, 231, 238, 252, 303, 307, 313, 323, 332, 336, 349, 352, 390, 404, 410, 436, 522, 625, 756, 778, 812, 813, 821, 854, 859, 875, 890, 926, 965, 988, 1307, 1699, 3562, 3589], "ζ = 1/2": [-640, -89, 48, 53, 76, 81, 89, 104, 107, 121, 125, 131, 152, 153, 162, 181, 183, 185, 192, 194, 227, 227, 239, 248, 300, 307, 313, 325, 333, 343, 345, 354, 389, 406, 407, 440, 516, 626, 756, 779, 808, 812, 820, 854, 860, 887, 888, 929, 965, 986, 1307, 1699, 3566, 3580]}}, "density_of_states": {"bin_width_cm-1": 200, "percent_of_modes": [32, 26, 7, 6, 17, 1, 2, 0, 2, 0, 0, 0, 0, 0, 0, 0, 0, 4], "percent_imaginary": 2.8}, "mean_frequency_cm-1": null, "zero_point_energy_meV_per_atom": null, "vibrational_entropy_J_per_K_mol_atoms": null, "isochoric_heat_capacity_J_per_K_mol_atoms": null}, "ground_state": {"method": "r²SCAN+U", "program": "our DFT code", "energy_above_hull_meV_per_atom": 14, "magnetic_order": "antiferromagnetic"}, "notes_on_the_results": {"notes": ["There are imaginary modes at 6 of the 6 wavevectors that were calculated. The lowest calculated mode is 765i cm⁻¹ at the zone-boundary point q = (1, 0, 0). It has 79% of its kinetic energy on H and 20% on O. H moves furthest. So the crystal would distort at 0 K, unless zero-point motion prevents it. Heat can make such a structure stable, which harmonic phonons can't show.", "The sums over the modes don't count as values, since they need every mode to be real. With every imaginary mode, which is 2.8% of all, taken as a real one of the same size, the sums over the zone give a mean frequency of 555 cm⁻¹, a zero-point energy of 103.3 meV per atom, and at 298 K an entropy of 19.4 and a heat capacity of 16.8 J/(K·mol of atoms). The lowest gap in the spectrum runs from 586 to 623 cm⁻¹.", "The forces are those of its calculated antiferromagnetic order at 0 K."]}, "run_times": {"this_property": ["Our DFT code, r²SCAN+U single point, 152 runs (spin-polarised): from 32 s (18 atoms, 128 k-points) to 2.8 min (36 atoms, 64 k-points) on 16 vCPUs (AMD EPYC), summing to 4.4 h.", "Our DFT code, PBEsol+U single point, 4 runs (18 atoms, spin-polarised): from 12 s (30 k-points, light settings) to 31 s (48 k-points) on 4 vCPUs (AMD EPYC), summing to 83 s.", "Our DFT code, PBEsol+U single point (18 atoms, 189 k-points, spin-polarised): 21 s on 16 vCPUs (AMD EPYC).", "Our DFT code, PBEsol+U search for the lowest filling of the orbitals, 2 runs (18 atoms, 12 k-points, spin-polarised, light settings): 12 to 39 s each on 4 vCPUs (AMD EPYC).", "Our DFT code, PBEsol+U relaxation (18 atoms, 48 k-points, spin-polarised, 7 steps): 21 s on 16 vCPUs (AMD EPYC).", "Our DFT code, PBEsol+U single point with band energies, 3 runs (18 atoms, 189 k-points, spin-polarised): from 25 s (bands at 111 k-points) to 30 s (bands at 182 k-points) on 16 vCPUs (AMD EPYC), summing to 81 s.", "Our DFT code, PBEsol+U DFPT permittivity and Born charges with their ground state (18 atoms, 75 k-points, further k-points of its own for the field's response, spin-polarised): 2.9 min on 16 vCPUs (AMD EPYC).", "phonopy, phonon spectrum and thermal properties from given force constants (18 atoms): 5 s on 4 vCPUs (AMD EPYC).", "phonopy, phonon density of states from given force constants (18 atoms): 3 s on 4 vCPUs (AMD EPYC).", "phonopy, phonon dispersion from given force constants (18 atoms): 2 s on 4 vCPUs (AMD EPYC).", "Together these used 72 vCPU-hours."]}}